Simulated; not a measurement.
{"formula": "K2ThCl6", "space_group": "P2_1/c", "property": "spin–orbit splittings at the band edges", "method": {"name": "r²SCAN with spin–orbit coupling", "program": "dft", "known_error": "In our tests on 11 semiconductors with no atom heavier than tellurium, r²SCAN's split-off energies were typically 5% under the measured ones (in Carrier and Wei, arXiv:cond-mat/0403409), while its gaps are usually too narrow, and its spin splittings have had only one test against measurement (Sakano et al., arXiv:1205.3005)."}, "notes": ["The bands, and so the gap, were made self-consistent with spin–orbit coupling, with no atom moved.", "The crystal has an inversion, which with time reversal keeps every level twofold, so no band's spins are split.", "Coordinates of k are in the reciprocal axes of the conventional cell.", "The remaining notes are on the crystal's structure and ground state.", "The gap of a halide in r²SCAN+rVV10 is typically 25 to 35% too narrow, by our tests."], "caution": "The crystal's structure or ground state is in some doubt; see the notes after the results.", "values": {"r²SCAN_gap_without_the_coupling_eV": 5.32, "r²SCAN_gap_with_the_coupling_eV": 5.25, "valence_top_at": "near k = (0.38, 0.33, 0.08)", "conduction_bottom_at": "near k = (0.33, 0, −0.17)", "valence_spin_splitting_meV": 0, "valence_spin_splitting_coefficient_α_eV_Å": 0, "conduction_spin_splitting_meV": 0, "conduction_spin_splitting_coefficient_α_eV_Å": 0}, "structure": {"cell": {"a": 7.026, "b": 8.047, "c": 11.809, "beta": 122.59}, "sites": [["K", "4e", 0.2843, 0.0922, 0.7441], ["Th", "2a", 0, 0, 0], ["Cl", "4e", 0.141, 0.0381, 0.2589], ["Cl", "4e", 0.2234, 0.7101, 0.0556], ["Cl", "4e", 0.3691, 0.169, 0.0511]], "relaxed_in": "r²SCAN+rVV10", "starting_structure": "a guess, made by putting other elements into another crystal's structure, and relaxing or resizing it with learned potentials"}, "ground_state": {"method": "r²SCAN+rVV10", "program": "dft", "energy_above_hull_meV_per_atom": 49, "magnetic_order": "none"}, "notes_on_the_results": {"notes": ["Without the coupling, neither edge is a threefold level that lies clear of the other bands, so no split-off energy is given.", "The remaining notes are on the crystal's structure and ground state.", "The crystal's relaxation moved far from the starting structure.", "The crystal lies 49 meV per atom above another structure of this formula, one from our own calculations in space group P3."]}, "run_times": {"this_property": ["r²SCAN single point (18 atoms, 24 k-points): 20 s on 4 vCPUs (Intel Xeon).", "r²SCAN single point (18 atoms, 72 k-points): 8 s on 16 vCPUs (AMD EPYC).", "r²SCAN single point with band energies, 2 runs (18 atoms, 24 k-points): 8 s (bands at 37 k-points) and 9 s (bands at 38 k-points) on 16 vCPUs (AMD EPYC).", "r²SCAN+SOC single point with band energies (18 atoms, 24 k-points, with a search for the band edges over many further k-points): 15 s on 16 vCPUs (AMD EPYC).", "Together these used 12 vCPU-minutes."]}}